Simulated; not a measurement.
{"formula": "Ta5Mo", "space_group": "C2/m", "property": "orbital make-up of the electronic states", "method": {"name": "r²SCAN, with Löwdin's projections of the states", "program": "our DFT code", "known_error": "In our tests on 61 crystals, our DFT code and VASP agreed within 0.05 eV on a centre and 1 point on a share nine times in ten, but another choice of orbitals often changes a share by 10 to 60% of itself, and typically moves a centre by 0.1 eV, or by 0.3 for an early metal's d and 0.7 for a metal's p."}, "notes": ["Our DFT code projects the states on free atoms' orbitals, made orthogonal by Löwdin's method, and our own script averages over energy, so counts and shares are approximate.", "A shell's centre is the mean energy of the middle 80% of its filled states, over all its element's atoms, and its marks are the means around their 10% and 90% points. Its count includes its share of the bonds, so a formally empty shell has one too.", "Energies are from the Fermi level, and states are counted down to −17 eV. A shell may have gaps between its marks, so its centre is a mean and needn't be a level. Weight in a distant band can pull a mark far out, and the centre too.", "Densities of states are of both spins, and are converged to about 5%, except beside narrow peaks and in dips. Those at the Fermi level are averaged over about 0.1 eV, so beside a steep edge they take in its tail.", "The rest of the states lies in shells that aren't named, such as most elements' outer s, or in no orbital, as between the atoms. Most metals' empty p shells aren't projected on, so their neighbours' counts and shares take in part of that weight.", "These states are calculated without spin–orbit coupling, which would split Ta 5d."], "values": {"filled_shells": {"Ta 5d": {"electrons_per_atom": 4.0, "centre_eV": -1.83, "lower_mark_eV": -3.9, "upper_mark_eV": -0.3}, "Mo 4d": {"electrons_per_atom": 5.4, "centre_eV": -1.98, "lower_mark_eV": -3.9, "upper_mark_eV": -0.6}}, "states_at_the_fermi_level_per_eV_per_atom": 1.05, "mean_states_per_eV_per_atom_in_ranges_from_the_fermi_level": {"−1.5 to 0 eV": 1.34, "−0.3 to 0 eV": 1.23, "0 to 0.3 eV": 0.95, "0 to 1.5 eV": 0.52}, "shares_at_the_fermi_level_percent": {"Ta 5d": 74, "Mo 4d": 11, "the rest": 15}, "states_at_the_fermi_level_per_eV_per_atom_of_its_element": {"Ta 5d": 0.93, "Mo 4d": 0.67}}, "structure": {"cell": {"a": 10.385, "b": 3.247, "c": 6.592, "beta": 108.29}, "sites": [["Ta", "2a", 0, 0, 0], ["Ta", "4i", 0.3347, 0, 0.1739], ["Ta", "4i", 0.3409, 0, 0.6625], ["Mo", "2c", 0, 0, 0.5]], "relaxed_in": "r²SCAN", "starting_structure": "a calculated one from the Alexandria database"}, "ground_state": {"method": "r²SCAN", "program": "our DFT code", "energy_above_hull_meV_per_atom": 16, "magnetic_order": "none"}, "notes_on_the_results": {"notes": ["Within 1.5 eV of the Fermi level the density of states, per eV and atom and averaged over about 0.1 eV, is highest (1.52) at −0.50 eV. It stays above half of that from −2.03 to +0.38 eV, which reaches beyond those 1.5 eV. Within 1.5 eV of the Fermi level it is lowest (0.27) at +1.05 eV."]}, "run_times": {"this_property": ["Our DFT code, r²SCAN single point with density of states (6 atoms, 864 k-points, 4,851-point k-mesh for the density of states): 37 s on 16 vCPUs (AMD EPYC)."]}}